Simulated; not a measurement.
{"formula": "WSiO5", "space_group": "C2/c", "property": "relaxed structure and formation energy", "method": {"name": "r²SCAN", "program": "dft", "known_error": "On oxides and halides in our tests, it missed measured formation enthalpies by 0.07 eV per atom and volumes by 1% on average. Its competing phases and elements may have used one too. Put on one zero, their energies agreed within 0.13 meV per atom in nine of ten, but about one magnetic run in fifty ended in another state."}, "notes": ["A learned potential took the relaxation's first steps, and DFT finished it. No distortion of lower symmetry was looked for, except any that an order of spins or orbitals brings, so the crystal may be unstable against one.", "The values with spin–orbit coupling rest on a further run, with no atom moved. All the others leave it out.", "The hull is built from a list of measured and predicted phases of these elements, in the same method. Most of those were relaxed by a learned potential and then loosely by DFT, which in a few left the potential's cell as it was.", "In our tests the cohesive energies of 22 transition metals missed by 0.4 eV per atom on average, and a compound carries its elements' errors in proportion.", "A label such as O1 counts that element's sites, in the structure's order.", "The formation energy is relative to bcc W, diamond Si and O₂ molecules.", "Our list of phases has no other structure of this formula, so none was compared.", "The gap in r²SCAN is typically 20 to 30% too narrow, by our tests."], "values": {"formation_energy_eV_per_atom": -2.554, "energy_above_hull_meV_per_atom": 62, "cohesive_energy_eV_per_atom": 6.39, "band_gap_eV": 2.89, "gap_is_direct": true, "least_direct_gap_eV": 2.89, "density_g_per_cm3": 5.51, "volume_Å3_per_atom": 12.58, "magnetic_order": "none", "formation_energy_with_spin_orbit_eV_per_atom": -2.546, "band_gap_with_spin_orbit_eV": 2.83, "least_direct_gap_with_spin_orbit_eV": 2.83, "dimensions_of_bonding": 3, "is_polar": false, "nearest_neighbours_Å": {"Si–O": 1.61, "W–O": 1.9}, "neighbours": {"W": "6 O (4 at 1.90 and 2 at 1.91 Å) [WO₆ octahedron]", "Si": "4 O (2 at 1.61 and 2 at 1.63 Å) [SiO₄ tetrahedron]", "O1": "2 W at 1.90 Å (150° apart)", "O2": "1 Si at 1.63 Å and 1 W at 1.90 Å (Si–O–W 143°)", "O3": "1 Si at 1.61 Å and 1 W at 1.91 Å (Si–O–W 145°)"}, "shortest_distances_of_other_pairs_Å": {"W–Si": 3.35, "W–W": 3.67}, "lowest_mixture_of_other_formulas": [{"formula": "WO3", "space_group": "Pbcn", "share_of_atoms": 0.571, "formation_energy_eV_per_atom": -2.313, "structure_is_from": "the Materials Project"}, {"formula": "SiO2", "space_group": "P3_221", "share_of_atoms": 0.429, "formation_energy_eV_per_atom": -3.021, "structure_is_from": "the Materials Project"}], "energy_above_that_mixture_meV_per_atom": 62}, "structure": {"cell": {"a": 7.431, "b": 7.417, "c": 7.341, "beta": 119.5}, "sites": [["W", "4a", 0, 0, 0], ["Si", "4e", 0, 0.3775, 0.25], ["O", "4e", 0, 0.9345, 0.25], ["O", "8f", -0.001, 0.2457, 0.072], ["O", "8f", 0.2054, 0.5005, 0.3517]], "relaxed_in": "r²SCAN", "before_relaxation": {"source": "a calculated one from the Alexandria database", "space_group": "C2/c", "cell": {"a": 7.464, "b": 7.704, "c": 7.463, "beta": 119.01}, "sites": [["W", "4a", 0, 0, 0], ["Si", "4e", 0, 0.3675, 0.25], ["O", "4e", 0, 0.9342, 0.25], ["O", "8f", 0.0109, 0.2404, 0.0788], ["O", "8f", 0.2033, 0.4893, 0.3574]]}}, "notes_on_the_results": {"notes": ["Through its 6 O, W shares corners with 2 W (W–O–W 150°) and 4 Si. Through its 4 O, Si shares corners with 4 W.", "No moments survive from a start with parallel spins.", "The band gap is direct, at the zone-boundary point k = (0.5, 0.5, 0). Here k is in the reciprocal axes of the conventional cell."]}, "run_times": {"relaxation_and_ground_state": ["The learned potential PET-MAD, first guess at the structure, which DFT may not use (14 atoms): 14 s on 4 vCPUs (AMD EPYC).", "r²SCAN single point, 3 runs (14 atoms): from 7 s (54 k-points, spin-polarised) to 15 s (243 k-points) on 4 vCPUs, summing to 29 s.", "r²SCAN relaxation (14 atoms, 54 k-points, 7 steps): 17 s on 4 vCPUs (Intel Xeon Platinum 8488C).", "r²SCAN single point with band energies, 2 runs (14 atoms, 54 k-points): 8 s (bands at 22 k-points) and 12 s (bands at 90 k-points) on 4 vCPUs (Intel Xeon 6975P-C).", "r²SCAN+SOC single point with band energies (14 atoms, 32 k-points, bands at 10 k-points): 11 s on 4 vCPUs (AMD EPYC 9R45).", "Together these used 6.1 vCPU-minutes."]}}